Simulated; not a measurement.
{"conductor": "TiSi (FeB type)", "space_group": "Pnma (62)", "shape": "a free-standing (010) film", "atoms_in_the_bare_cut's_repeat": "Ti2Si2", "nominal_thickness_nm_at_r²SCAN's_lattice": 0.18, "series": ["The (010) films of TiSi (FeB type)"], "about": "The ballistic conductance counts the channels that are open along the current, with the atoms at rest. It's the most that this perfect periodic structure could pass, with ideal contacts, and isn't a resistivity: a real line conducts far less once it's longer than a mean free path, and roughness can scatter its surface's states most.", "method": "Plane-wave PAW DFT in VASP, in r²SCAN, PBEsol and RPBE, at 450 eV, with the datasets Si and Ti_pv, about 15 Å of vacuum and no dipole correction. The structure is r²SCAN's, and in PBEsol and RPBE it's scaled evenly to that method's own bulk volume, without being relaxed again. The self-consistent run, which gives the work function, has a Gaussian smearing of 0.06 eV, and k-points that span 60 Å or more. In its fixed potential we took the bands and their slopes at 348 k-points in r²SCAN, on a mesh that is 2 times as fine near the Fermi level. Our own script then continued each level linearly across its cell of that mesh, found the chemical potential at 300 K, and averaged the number of open channels over the electrons' energies. The bulk's values are calculated likewise, along the same direction. The nominal thickness is that of a layer that holds the conductor's atoms at the bulk's mean volume for an atom. The excess energy is at 0 K, over as much of the bulk crystal as its atoms make. 1 fΩ m² is 10⁻¹⁵ Ω m², and one quantum is 77.5 µS.", "structure_found_by": "It's a flat cut through the crystal. It keeps r²SCAN's bulk lattice along its plane, in the shortest repeat. PBEsol relaxed all its atoms, both as cut and from a shaken start with no symmetry. The shaken one ended no lower, to within 4 meV, so r²SCAN then relaxed the other. Longer repeats and other packings weren't searched, so it needn't be the lowest form, and a real film might reconstruct or break up. r²SCAN's relaxation has 0.1 eV of smearing, and k-points that span 40 Å or more. With those it also tried a start with parallel moments and one with mixed signs. The cell is 0.064 eV lower with moments, so it was relaxed again with them, and the other methods start from those. Each method's final run also started from larger moments, whose state is taken, with no further relaxation, if it's over 3 meV lower. Another magnetic order may be lower still.", "tests": "Our sums gave free electrons' exact conductance within 1% in one, two and three dimensions, but they can miscount at a node or a small gap, usually upwards, unless the mesh there is very fine. Several metals' bulk conductances are within about 1% of those that a second code, our DFT code, gave by another method, and CoSi's and CuAl2's within 3%. A finer mesh moved most tested bulks' by at most about 1%. In seven films, of Cu, Ru, Mo, NiAl, MoP, CoSi and NbAs, a cutoff of 600 eV, 5 Å more vacuum, denser k-points or a finer mesh for the bands moved r²SCAN's conductance by at most 1.1%, its excess energy by 0.4% and its work function by 0.03 eV (0.7%). ", "lab_check": "The conductance hasn't been checked against measurements. The work functions missed our check, on 24 clean faces of ten elements, in films of 1.5 nm or more, against Derry, Kern and Worth's recommended values (as arXiv:1902.07811 quotes them). On average r²SCAN's were 0.28 eV (5.9%) off, PBEsol's 0.20 eV (4.2%) and RPBE's 0.41 eV (8.7%), mostly too low, where our mark was 5%. Their changes between faces were 38 to 43% off, against a mark of 35%, though about 89% had the right sign.", "doubts": ["Some of these results are doubtful; see the notes after them."], "results": {"r²SCAN": {"ballistic_conductance_along": {"[001]": {"in_quanta_of_2e2_over_h_per_nm_of_width": 0.0924, "per_area_of_the_cross_section_per_fOhm_m2": 0.0394, "the_bulk's_per_fOhm_m2": 0.232, "over_the_bulk's": 0.17, "quanta_with_the_chemical_potential_shifted_by_eV": {"-0.2": 1.04, "-0.1": 0.51, "+0.1": 0.783, "+0.2": 1.41}}, "[100]": {"per_area_of_the_cross_section_per_fOhm_m2": 0.0264, "the_bulk's_per_fOhm_m2": 0.239, "over_the_bulk's": 0.11, "quanta_with_the_chemical_potential_shifted_by_eV": {"-0.2": 0.701, "-0.1": 0.384, "+0.1": 0.327, "+0.2": 1.44}}}, "gap_eV": 0.12, "density_of_states_at_the_chemical_potential_per_eV_and_atom_of_the_conductor": 0.0863, "the_bulk's_density_of_states": 0.239, "work_function_eV": 4.29, "excess_energy_eV_per_atom": 2.205, "excess_energy_per_nominal_surface_J_m2": 2.17, "moments_in_the_atoms'_spheres_muB": {"least": -0.81, "most": 0.81, "sum": 0.0}}, "PBEsol": {"lengths_scaled_by": 0.9945, "ballistic_conductance_along": {"[001]": {"per_area_of_the_cross_section_per_fOhm_m2": 0.0177, "the_bulk's_per_fOhm_m2": 0.245, "over_the_bulk's": 0.0722, "quanta_with_the_chemical_potential_shifted_by_eV": {"-0.2": 0.92, "-0.1": 0.405, "+0.1": 0.267, "+0.2": 1.14}}, "[100]": {"per_area_of_the_cross_section_per_fOhm_m2": 0.0146, "the_bulk's_per_fOhm_m2": 0.254, "over_the_bulk's": 0.0577, "quanta_with_the_chemical_potential_shifted_by_eV": {"-0.2": 0.622, "-0.1": 0.288, "+0.1": 0.362, "+0.2": 1.8}}}, "gap_eV": 0.16, "density_of_states_at_the_chemical_potential_per_eV_and_atom_of_the_conductor": 0.0401, "the_bulk's_density_of_states": 0.261, "work_function_eV": 4.31, "excess_energy_eV_per_atom": 2.38, "excess_energy_per_nominal_surface_J_m2": 2.37, "moments_in_the_atoms'_spheres_muB": "none"}, "RPBE": {"lengths_scaled_by": 1.0103, "ballistic_conductance_along": {"[001]": {"in_quanta_of_2e2_over_h_per_nm_of_width": 0.078, "per_area_of_the_cross_section_per_fOhm_m2": 0.033, "the_bulk's_per_fOhm_m2": 0.235, "over_the_bulk's": 0.14, "quanta_with_the_chemical_potential_shifted_by_eV": {"-0.2": 1.12, "-0.1": 0.537, "+0.1": 0.636, "+0.2": 1.24}}, "[100]": {"in_quanta_of_2e2_over_h_per_nm_of_width": 0.0497, "per_area_of_the_cross_section_per_fOhm_m2": 0.021, "the_bulk's_per_fOhm_m2": 0.243, "over_the_bulk's": 0.0863, "quanta_with_the_chemical_potential_shifted_by_eV": {"-0.2": 0.74, "-0.1": 0.379, "+0.1": 0.294, "+0.2": 1.38}, "conductivity_over_the_bulk's_if_all_states_had_one_lifetime": 0.0337}}, "gap_eV": 0.13, "density_of_states_at_the_chemical_potential_per_eV_and_atom_of_the_conductor": 0.0816, "the_bulk's_density_of_states": 0.273, "work_function_eV": 4.16, "excess_energy_eV_per_atom": 2.002, "excess_energy_per_nominal_surface_J_m2": 1.93, "moments_in_the_atoms'_spheres_muB": {"least": -0.47, "most": 0.47, "sum": 0.0}}}, "agreement_on_the_conductance_per_area": {"[001]": {"range_across_methods_as_percent_of_their_mean": 72, "it_is": "below the bulk's in every method"}, "[100]": {"range_across_methods_as_percent_of_their_mean": 57, "it_is": "below the bulk's in every method"}}, "inside_the_film": {"about": "In r²SCAN.", "layers": 1}, "structure_in_r²SCAN": {"repeat_A": [[4.9922, 0.0, 0.0], [0.0, 6.5106, 0.0]], "currents'_directions": {"[001]": [1.0, 0.0, 0.0], "[100]": [0.0, 1.0, 0.0]}, "atoms_A": [["Si", 2.498, 6.864, 7.5], ["Si", 4.991, 10.119, 7.5], ["Ti", 4.994, 7.589, 7.5], ["Ti", 2.494, 4.334, 7.5]], "their_moments_muB": [-0.03, 0.03, -0.82, 0.82]}, "notes_on_the_results": {"doubts": ["An atom moved by 0.7 Å from the ideal cut, so this has partly rebuilt itself, and may no longer have the named faces or the crystal's packing.", "It has moments in r²SCAN, unlike the bulk in these runs. r²SCAN tends to overestimate a metal's moments, so they may be too large or spurious.", "The methods differ by over half on the largest moment, which is part of their spread.", "In r²SCAN, PBEsol and RPBE it has a gap, so only thermal carriers conduct, and their number is very unsure, as these functionals usually underestimate gaps. The work function is then counted from within that gap."]}, "run_times": ["r²SCAN relaxation of a bulk crystal, in VASP, 2 runs (8 atoms): 117 to 236 s each on 16 vCPUs (AMD EPYC).", "r²SCAN bands of a bulk crystal, in VASP (8 atoms): 3,842 s on 32 vCPUs (AMD EPYC).", "PBEsol relaxation of a bulk crystal, in VASP, 2 runs (8 atoms): 34 to 178 s each on 16 vCPUs (Intel Xeon).", "PBEsol bands of a bulk crystal, in VASP (8 atoms): 1,099 s on 32 vCPUs (AMD EPYC).", "RPBE relaxation of a bulk crystal, in VASP, 2 runs (8 atoms): 49 to 155 s each on 16 vCPUs (AMD EPYC, Intel Xeon).", "RPBE bands of a bulk crystal, in VASP (8 atoms): 1,544 s on 32 vCPUs (AMD EPYC).", "PBEsol relaxation of a film, in VASP, 2 runs (4 atoms): 104 to 239 s each on 16 vCPUs (AMD EPYC, Intel Xeon).", "r²SCAN relaxation of a film, in VASP, 2 runs (4 atoms): 144 to 278 s each on 16 vCPUs (AMD EPYC).", "r²SCAN single point of a film, in VASP, 3 runs (4 atoms): 272 to 493 s each on 16 vCPUs (AMD EPYC, Intel Xeon).", "r²SCAN bands of a film, in VASP (4 atoms): 2,096 s on 16 vCPUs (AMD EPYC).", "r²SCAN single point of a bulk crystal, in VASP (8 atoms): 557 s on 16 vCPUs (AMD EPYC).", "PBEsol bands of a film, in VASP (4 atoms): 721 s on 16 vCPUs (AMD EPYC).", "PBEsol single point of a film, in VASP (4 atoms): 336 s on 16 vCPUs (AMD EPYC).", "PBEsol single point of a bulk crystal, in VASP (8 atoms): 187 s on 16 vCPUs (AMD EPYC).", "RPBE bands of a film, in VASP (4 atoms): 1,134 s on 16 vCPUs (AMD EPYC).", "RPBE single point of a film, in VASP (4 atoms): 167 s on 16 vCPUs (AMD EPYC).", "RPBE single point of a bulk crystal, in VASP (8 atoms): 165 s on 16 vCPUs (AMD EPYC)."]}